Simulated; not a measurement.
{"series": "H that leaves one passivated site, to end in a nearby bond (at H184, a dangling bond on C, backed by three Si) in a stack of SiO₂ on the polar faces of 4H-SiC, by the charge", "what_changes": "the charge", "about": "These values are gathered from the members' own records, and the series may have further members that aren't given here. A pair of members is compared in the methods that have both. The methods disagree on it if two put it in opposite orders, each by more than any stated margin, and it's otherwise too close to tell if one is within that margin. Signs are counted likewise. A percentage is null where the mean size is within the margin. Agreement between methods doesn't show that they're right.", "quantities": [{"quantity": "the reverse barrier, in eV", "methods_and_checks": [{"for": ["no added charge"], "about": "Plane-wave PAW DFT, with waves that fade out about a cutoff of 510 eV and end at 561, the one k-point (¼, ¼, ¼) and 0.01 eV of Gaussian smearing. A learned potential proposed each route, and r²SCAN and HSE06 each relaxed its ends and its elastic band, unless a member's note says otherwise. The other hybrids are single points on HSE06's path, and the other functionals on r²SCAN's. Each member has its own lowest route, so the partner atoms can differ, as well as what the series changes. A route has a start and an end. Each is this route's own local minimum, with the reactants or the products side by side, and their lowest form can lie well under it. Against 10 measured activation energies of H₂'s reaction with dangling bonds and of the H's loss, with zero-point terms, HSE06 was 0.35 eV off on average (16% of their size). That missed our marks, but beat predicting no change between like cases. The others' mean misses were: HISS 0.36 eV (17%), r²SCAN 0.39 eV (18%). At the Si and Ge of a channel, its barriers counted from H₂ in the gas were on average 0.33 eV too low (21%), and its energies to free an H atom 0.48 eV too high (18%). Some of the measured barriers count from H₂ dissolved in the oxide, which could move that first error by 0.1 eV (6%) either way. Those are all in Si, SiGe, SiC or SiO₂, and no other material's, passivant's or step's energy was checked."}, {"for": ["+1"], "about": "Plane-wave PAW DFT, with waves that fade out about a cutoff of 510 eV and end at 561, the one k-point (¼, ¼, ¼) and 0.01 eV of Gaussian smearing. A learned potential proposed each route, and r²SCAN and HSE06 each relaxed its ends and its elastic band, unless a member's note says otherwise. The other hybrids are single points on HSE06's path, and the other functionals on r²SCAN's. Each member has its own lowest route, so the partner atoms can differ, as well as what the series changes. A route has a start and an end. Each is this route's own local minimum, with the reactants or the products side by side, and their lowest form can lie well under it. Against 10 measured activation energies of H₂'s reaction with dangling bonds and of the H's loss, with zero-point terms, HSE06 was 0.35 eV off on average (16% of their size). That missed our marks, but beat predicting no change between like cases. The others' mean misses were: HISS 0.36 eV (17%), r²SCAN 0.39 eV (18%). At the Si and Ge of a channel, its barriers counted from H₂ in the gas were on average 0.33 eV too low (21%), and its energies to free an H atom 0.48 eV too high (18%). Some of the measured barriers count from H₂ dissolved in the oxide, which could move that first error by 0.1 eV (6%) either way. Those are all in Si, SiGe, SiC or SiO₂, and no other material's, passivant's or step's energy was checked. For SiO₂ on the polar faces of 4H-SiC, the HSE06 barrier for holes from 4H-SiC into amorphous SiO₂, at its (0001) face, is 0.64 eV (23%) under the median of 4 laboratories' measurements, which span 1.1 eV. For SiO₂ on the polar faces of 4H-SiC, the HSE06 barrier for electrons from the valence edge of 4H-SiC into amorphous SiO₂, at its (0001) face, is 0.72 eV (12%) under one laboratory's measurement."}], "members": [{"member": "no added charge", "note": "It breaks C9–H283 and C14–Si25. It forms C14–H283 and Si25–H283.", "HSE06": 0.22, "HISS": 0.34, "r²SCAN": 0.19, "RPBE": 0.11}, {"member": "+1", "note": "It breaks C9–H283 and C14–Si28. It forms C14–H283 and Si28–H283. In r²SCAN another route's end, with the products placed otherwise, lies 0.16 eV under this one's, so the barrier from there is that much higher.", "HSE06": 0.64, "HISS": 0.79, "r²SCAN": 0.58}], "agreement": {"margin": 0.05, "all methods": {"on_each_member's_sign": {"agree": 2, "disagree": 0}, "on_each_pair's_order": {"agree": 1, "disagree": 0}}, "HISS against HSE06": {"on_each_member's_sign": {"agree": 2, "disagree": 0}, "on_each_pair's_order": {"agree": 1, "disagree": 0}, "mean_difference": 0.135, "mean_absolute_difference_as_percent_of_the_mean_size": 31.4, "mean_absolute_difference_in_changes_between_members_as_percent_of_their_mean_size": 7.1}, "r²SCAN against HSE06": {"on_each_member's_sign": {"agree": 2, "disagree": 0}, "on_each_pair's_order": {"agree": 1, "disagree": 0}, "mean_difference": -0.045, "mean_absolute_difference_as_percent_of_the_mean_size": 10.5, "mean_absolute_difference_in_changes_between_members_as_percent_of_their_mean_size": 7.1}}}, {"quantity": "the top's height over the separated reactants, with the site neutral, any molecule in the gas and any carrier at the band edge of 4H-SiC, in eV", "methods_and_checks": [{"for": ["no added charge"], "about": "Plane-wave PAW DFT, with waves that fade out about a cutoff of 510 eV and end at 561, the one k-point (¼, ¼, ¼) and 0.01 eV of Gaussian smearing. A learned potential proposed each route, and r²SCAN and HSE06 each relaxed its ends and its elastic band, unless a member's note says otherwise. The other hybrids are single points on HSE06's path, and the other functionals on r²SCAN's. Each member has its own lowest route, so the partner atoms can differ, as well as what the series changes. A route has a start and an end. Each is this route's own local minimum, with the reactants or the products side by side, and their lowest form can lie well under it. Against 10 measured activation energies of H₂'s reaction with dangling bonds and of the H's loss, with zero-point terms, HSE06 was 0.35 eV off on average (16% of their size). That missed our marks, but beat predicting no change between like cases. The others' mean misses were: HISS 0.36 eV (17%), r²SCAN 0.39 eV (18%). At the Si and Ge of a channel, its barriers counted from H₂ in the gas were on average 0.33 eV too low (21%), and its energies to free an H atom 0.48 eV too high (18%). Some of the measured barriers count from H₂ dissolved in the oxide, which could move that first error by 0.1 eV (6%) either way. Those are all in Si, SiGe, SiC or SiO₂, and no other material's, passivant's or step's energy was checked."}, {"for": ["+1"], "about": "Plane-wave PAW DFT, with waves that fade out about a cutoff of 510 eV and end at 561, the one k-point (¼, ¼, ¼) and 0.01 eV of Gaussian smearing. A learned potential proposed each route, and r²SCAN and HSE06 each relaxed its ends and its elastic band, unless a member's note says otherwise. The other hybrids are single points on HSE06's path, and the other functionals on r²SCAN's. Each member has its own lowest route, so the partner atoms can differ, as well as what the series changes. A route has a start and an end. Each is this route's own local minimum, with the reactants or the products side by side, and their lowest form can lie well under it. Against 10 measured activation energies of H₂'s reaction with dangling bonds and of the H's loss, with zero-point terms, HSE06 was 0.35 eV off on average (16% of their size). That missed our marks, but beat predicting no change between like cases. The others' mean misses were: HISS 0.36 eV (17%), r²SCAN 0.39 eV (18%). At the Si and Ge of a channel, its barriers counted from H₂ in the gas were on average 0.33 eV too low (21%), and its energies to free an H atom 0.48 eV too high (18%). Some of the measured barriers count from H₂ dissolved in the oxide, which could move that first error by 0.1 eV (6%) either way. Those are all in Si, SiGe, SiC or SiO₂, and no other material's, passivant's or step's energy was checked. For SiO₂ on the polar faces of 4H-SiC, the HSE06 barrier for holes from 4H-SiC into amorphous SiO₂, at its (0001) face, is 0.64 eV (23%) under the median of 4 laboratories' measurements, which span 1.1 eV. For SiO₂ on the polar faces of 4H-SiC, the HSE06 barrier for electrons from the valence edge of 4H-SiC into amorphous SiO₂, at its (0001) face, is 0.72 eV (12%) under one laboratory's measurement."}], "members": [{"member": "no added charge", "note": "It breaks C9–H283 and C14–Si25. It forms C14–H283 and Si25–H283.", "HSE06": 3.76, "HISS": 4.03, "r²SCAN": 3.67, "RPBE": 3.53}, {"member": "+1", "note": "It breaks C9–H283 and C14–Si28. It forms C14–H283 and Si28–H283. In r²SCAN another route's end, with the products placed otherwise, lies 0.16 eV under this one's, so the barrier from there is that much higher.", "HSE06": 3.08, "HISS": 3.01, "r²SCAN": 3.34}], "agreement": {"margin": 0.05, "all methods": {"on_each_member's_sign": {"agree": 2, "disagree": 0}, "on_each_pair's_order": {"agree": 1, "disagree": 0}}, "HISS against HSE06": {"on_each_member's_sign": {"agree": 2, "disagree": 0}, "on_each_pair's_order": {"agree": 1, "disagree": 0}, "mean_difference": 0.1, "mean_absolute_difference_as_percent_of_the_mean_size": 5.0, "mean_absolute_difference_in_changes_between_members_as_percent_of_their_mean_size": 50.0}, "r²SCAN against HSE06": {"on_each_member's_sign": {"agree": 2, "disagree": 0}, "on_each_pair's_order": {"agree": 1, "disagree": 0}, "mean_difference": 0.085, "mean_absolute_difference_as_percent_of_the_mean_size": 5.1, "mean_absolute_difference_in_changes_between_members_as_percent_of_their_mean_size": 51.5}}}]}